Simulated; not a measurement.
{"formula": "Zr2Co5GaB2", "space_group": "P4/mbm", "property": "Bader charges", "method": {"name": "r²SCAN, with Bader's analysis of the density", "program": "our DFT code", "known_error": "In our tests on over 100 crystals, our DFT code's and VASP's mean charges of an element differed by 0.01 e in the median, and by about 0.3 e at most, in perchlorates, where our DFT code's match a calculation with all the electrons."}, "notes": ["Sites are numbered by element in the order of the structure's list, and are given only where an element's atoms differ by 0.05 e or more.", "A Bader charge is not an oxidation state: in a salt it's usually smaller, and in an alloy it also counts how the atoms share the space.", "Our own script averages the atoms' charges, and gives any maximum of the density on a bond between two like atoms of a non-metal or metalloid to those atoms.", "Electrons between the atoms, as in an electride, count as an atom's unless the density has a maximum there.", "The remaining notes are on the crystal's structure and ground state.", "r²SCAN puts the magnetic metals Cr, Fe and Co too low in energy beside many of their compounds, so one that has been made can seem unstable, most of all where that element is among its competing phases.", "r²SCAN can give a metal moments that are too large, or that the real one lacks, and can choose the wrong order."], "structure": {"cell": {"a": 8.717, "c": 3.024}, "sites": [["Zr", "4g", 0.1769, 0.6769, 0], ["Co", "2c", 0, 0.5, 0.5], ["Co", "8j", 0.0684, 0.2234, 0.5], ["Ga", "2a", 0, 0, 0], ["B", "4g", 0.3812, 0.8812, 0]], "relaxed_in": "r²SCAN", "starting_structure": "a calculated one from the Alexandria database"}, "values": {"mean_charges_e": {"Zr": 1.61, "Co": -0.39, "Ga": 0.02, "B": -0.64}, "charges_of_unlike_sites_e": {"Co1": -0.31, "Co2": -0.41}, "mean_basin_volumes_Å3": {"Zr": 12.1, "Co": 12.0, "Ga": 13.7, "B": 8.4}}, "ground_state": {"method": "r²SCAN", "program": "our DFT code", "energy_above_hull_meV_per_atom": 33, "magnetic_order": "antiferromagnetic"}, "run_times": {"this_property": ["Our DFT code, r²SCAN single point with Bader charges (40 atoms, 200 k-points, spin-polarised): 4.0 min on 16 vCPUs (Intel Xeon)."]}}